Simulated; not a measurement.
{"formula": "Sc5Ru4Ir", "space_group": "P4/mmm", "property": "relaxed structure and formation energy", "method": {"name": "r²SCAN", "program": "dft", "known_error": "On alloys and other crystals with few anions or none in our tests, it missed measured formation enthalpies by 0.05 eV per atom and volumes by 1.5% on average. Its competing phases and elements may have used any of our builds. Put on one zero, their energies agreed within 0.13 meV per atom in nine of ten, but about one magnetic run in fifty ended in another state."}, "notes": ["A learned potential took the relaxation's first steps, and DFT finished it. No distortion of lower symmetry was looked for, except any that an order of spins or orbitals brings, so the crystal may be unstable against one.", "The values with spin–orbit coupling rest on a further run, with no atom moved. All the others leave it out.", "The hull is built from a list of measured and predicted phases of these elements, in the same method. Most of those were relaxed by a learned potential and then loosely by DFT, which in a few left the potential's cell as it was.", "In our tests the cohesive energies of 22 transition metals missed by 0.4 eV per atom on average, and a compound carries its elements' errors in proportion.", "The states at the Fermi level are averaged over about 0.1 eV.", "A label such as Sc1 counts that element's sites, in the structure's order.", "The formation energy is relative to hcp Sc (ferromagnetic in r²SCAN, unlike the real metal; the moments lower that metal by about 40 meV per Sc atom), hcp Ru and fcc Ir.", "Our list of phases has no other structure of this formula, so none was compared."], "structure": {"cell": {"a": 3.194, "c": 15.986}, "sites": [["Sc", "1a", 0, 0, 0], ["Sc", "2g", 0, 0, 0.1993], ["Sc", "2g", 0, 0, 0.3979], ["Ru", "2h", 0.5, 0.5, 0.1002], ["Ru", "2h", 0.5, 0.5, 0.3], ["Ir", "1d", 0.5, 0.5, 0.5]], "relaxed_in": "r²SCAN", "before_relaxation": {"source": "a calculated one from the Alexandria database", "space_group": "P4/mmm", "cell": {"a": 3.211, "c": 16.075}, "sites": [["Sc", "1a", 0, 0, 0], ["Sc", "2g", 0, 0, 0.1994], ["Sc", "2g", 0, 0, 0.3969], ["Ru", "2h", 0.5, 0.5, 0.0996], ["Ru", "2h", 0.5, 0.5, 0.2998], ["Ir", "1d", 0.5, 0.5, 0.5]]}}, "values": {"formation_energy_eV_per_atom": -0.685, "energy_above_hull_meV_per_atom": 10, "cohesive_energy_eV_per_atom": 5.93, "band_gap_eV": 0.0, "states_at_fermi_level_per_eV_per_atom": 0.59, "unenhanced_sommerfeld_coefficient_mJ_per_K2_per_mol_of_atoms": 1.4, "density_g_per_cm3": 8.36, "volume_Å3_per_atom": 16.31, "magnetic_order": "none", "formation_energy_with_spin_orbit_eV_per_atom": -0.679, "band_gap_with_spin_orbit_eV": 0.0, "states_at_fermi_level_with_spin_orbit_per_eV_per_atom": 0.6, "dimensions_of_bonding": 3, "is_polar": false, "nearest_neighbours_Å": {"Sc–Ru": 2.75, "Sc–Ir": 2.79}, "neighbours": {"Sc1": "8 Ru at 2.77 Å and 6 Sc at 3.19 Å", "Sc2": "8 Ru (4 at 2.76 and 4 at 2.77 Å) and 6 Sc (1 at 3.18 and 5 at 3.19 Å)", "Sc3": "4 Ru at 2.75 Å, 4 Ir at 2.79 Å and 6 Sc (1 at 3.18, 4 at 3.19 and 1 at 3.26 Å)", "Ru1": "8 Sc (4 at 2.76 and 4 at 2.77 Å) and 6 Ru (5 at 3.19 and 1 at 3.20 Å)", "Ru2": "8 Sc (4 at 2.75 and 4 at 2.77 Å), 5 Ru at 3.19 Å and 1 Ir at 3.20 Å", "Ir": "8 Sc at 2.79 Å, 4 Ir at 3.19 Å and 2 Ru at 3.20 Å"}, "lowest_mixture_of_other_formulas": [{"formula": "Sc6Ru5Ir", "space_group": "Immm", "share_of_atoms": 0.8, "formation_energy_eV_per_atom": -0.672, "structure_is_from": "Alexandria"}, {"formula": "Sc3Ru2Ir", "space_group": "P-3m1", "share_of_atoms": 0.2, "formation_energy_eV_per_atom": -0.784, "structure_is_by_analogy": true}], "energy_above_that_mixture_meV_per_atom": 10}, "notes_on_the_results": {"notes": ["The relaxed crystal is itself among the listed phases, one from Alexandria.", "No lower state came from starting with parallel or opposed spins."]}, "run_times": {"relaxation_and_ground_state": ["The learned potential PET-MAD, first guess at the structure, which DFT may not use (10 atoms): 11 s on 4 vCPUs (AMD EPYC).", "r²SCAN single point, 9 runs (10 atoms): from 5 s (256 k-points, light settings) to 14 s (256 k-points, spin-polarised, light settings) on 4 vCPUs (AMD EPYC), summing to 89 s.", "r²SCAN single point, 2 runs (20 atoms, 128 k-points, spin-polarised, light settings): 11 to 12 s each on 16 vCPUs (AMD EPYC).", "r²SCAN relaxation (10 atoms, 256 k-points, 6 steps): 10 s on 16 vCPUs (AMD EPYC).", "r²SCAN single point with band energies (10 atoms, 288 k-points, bands at 162 k-points): 9 s on 16 vCPUs (AMD EPYC).", "r²SCAN single point with density of states (10 atoms, 162 k-points, 1,296-point k-mesh for the density of states): 9 s on 4 vCPUs (AMD EPYC).", "r²SCAN+SOC single point with density of states (10 atoms, 162 k-points, 1,296-point k-mesh for the density of states): 30 s on 16 vCPUs (AMD EPYC).", "Together these used 26 vCPU-minutes."]}}